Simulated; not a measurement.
{"formula": "RbNaO", "space_group": "P4/nmm", "property": "surface energy and band edges", "of": {"face": "(1 0 0)", "termination": "RbNaO, with RbNaO at 2.02 Å beneath it as cut"}, "method": {"name": "r²SCAN on a slab, with HSE06 for the band edges that are marked so", "program": "dft", "known_error": "In our tests on ten faces, ionisation energies were on average 0.4 eV off in HSE06 and 0.8 in r²SCAN, and up to 1.1 and 1.7 too low (MgO), and seven faces' affinities 0.3 and 0.4 eV off on average, and up to 0.9 and 1.2; the surface energy is untested."}, "notes": ["The band edges are the crystal's own, and leave out the face's states in the gap.", "The cut breaks 15.2 Rb–O (3.05 Å) and 7.6 Na–O (2.38 Å) bonds per nm², for the two new faces together.", "The slab is bare and stoichiometric. A learned potential (PET-OMat) chose its cut and starting positions, from which r²SCAN relaxed it, with its middle held. A reconstruction may have been missed.", "The remaining notes are on the crystal's structure and ground state.", "The gap in r²SCAN is typically 20 to 30% too narrow, by our tests."], "caution": "Some of these results are doubtful; see the notes after them.", "values": {"surface_energy_J_per_m2": 0.45, "ionisation_energy_eV": 2.72, "electron_affinity_eV": -0.2, "ionisation_energy_hse06_eV": 3.25, "electron_affinity_hse06_eV": -0.43, "gap_at_face_eV": 1.61, "filled_surface_states_above_valence_top_eV": 0.11, "empty_surface_states_below_conduction_bottom_eV": 1.19, "tensile_surface_stress_averaged_over_directions_N_per_m": 0.4, "outer_atoms_move_out_from_slab_middle_A": {"Rb": 0.05, "Na": 0.18, "O": -0.25}}, "structure": {"origin_choice": 2, "cell": {"a": 4.05, "c": 6.498}, "sites": [["Rb", "2c", 0.25, 0.25, 0.357], ["Na", "2a", 0.75, 0.25, 0], ["O", "2c", 0.25, 0.25, 0.8063]], "relaxed_in": "r²SCAN", "starting_structure": "a calculated one from the Materials Project", "slab": {"atoms": 36, "thickness_A": 24.3, "surface_cell": {"a": 4.05, "b": 6.5, "gamma": 90.0}}}, "ground_state": {"method": "r²SCAN", "program": "dft", "energy_above_hull_meV_per_atom": 0, "magnetic_order": "none"}, "notes_on_the_results": {"notes": ["The lowest of the face's empty states lies only 1.00 eV under the vacuum level, and so may reach well outside the face.", "Another cut of this face gives 0.48 J/m².", "The remaining notes are on the crystal's structure and ground state.", "Learned potentials relaxed some other structures of this formula and put them higher, and DFT didn't calculate them, so one may still be lower."]}, "run_times": {"this_property": ["The learned potential PET-OMat, first guess at the structure, which DFT may not use (6 atoms): 15 s on 4 vCPUs (Intel Xeon).", "The learned potential PET-OMat, screening and relaxations of candidate slabs, 3 runs (at most 128 atoms): from 47 s (1 face) to 3.6 min (12 faces) on 16 vCPUs, summing to 5.4 min.", "r²SCAN relaxation in a fixed cell (12 atoms, 16 k-points, cell with vacuum, 5 steps): 6 s on 4 vCPUs (AMD EPYC 9R45).", "r²SCAN single point, 2 runs: 5 s (6 atoms, 294 k-points) and 9 s (12 atoms, 49 k-points, cell with vacuum) on 4 vCPUs (Intel Xeon).", "r²SCAN relaxation in a fixed cell, 7 runs (cell with vacuum): from 12 s (18 atoms, 36 k-points, 2 steps) to 8.3 min (48 atoms, 8 k-points, 8 steps) on 16 vCPUs (Intel Xeon), summing to 16 min.", "r²SCAN single point, 10 runs: from 5 s (6 atoms, 120 k-points) to 92 s (30 atoms, 15 k-points, cell with vacuum) on 4 vCPUs (Intel Xeon), summing to 4.7 min.", "r²SCAN single point, 4 runs (cell with vacuum): from 24 s (48 atoms, 10 k-points) to 35 s (72 atoms, 10 k-points) on 16 vCPUs (Intel Xeon), summing to 1.9 min.", "r²SCAN single point with band energies, 4 runs (cell with vacuum): from 20 s (18 atoms, 49 k-points, bands at 23 k-points) to 2.6 min (72 atoms, 10 k-points, bands at 21 k-points) on 16 vCPUs (Intel Xeon), summing to 4.8 min.", "r²SCAN single point with band energies, 2 runs (6 atoms, bands at 1 k-point): 3 s (108 k-points) and 3 s (64 k-points) on 4 vCPUs (Intel Xeon).", "HSE06 single point with band energies (6 atoms, 108 k-points, bands at 3 k-points): 24 s on 16 vCPUs (Intel Xeon).", "HSE06 single point, 4 runs (cell with vacuum): from 14 s (24 atoms, 6 k-points) to 47 s (48 atoms, 3 k-points) on 16 vCPUs (Intel Xeon), summing to 1.8 min.", "Together these used 8.5 vCPU-hours.", "These runs were for 4 cuts of its faces together."]}}